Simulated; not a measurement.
{"formula": "BiFeO3", "space_group": "P4mm", "property": "band gap and magnetic moments under pressure", "method": {"name": "r²SCAN+U (U = 2.5 eV on Fe), from cells of slightly less and more volume with the shape and atoms relaxed, at 0 K", "program": "dft", "known_error": "In our tests of r²SCAN on nine mostly stiff crystals without moments, the gap's dE/d ln V was on average 1.0 eV from the measured one and its dE/dP 7 meV per GPa, though a soft crystal's error per GPa can be many times that, and those tests say nothing of a magnet's slopes."}, "notes": ["The slopes leave out spin–orbit coupling, which can change them.", "The remaining notes are on the crystal's structure and ground state.", "In our tests on oxides, the gap in r²SCAN with a U missed measured ones by 0.5 eV on average, and was about as often too wide as too narrow.", "With spin–orbit coupling a gap in r²SCAN+U is usually too narrow, so it needn't be nearer the real one than the gap without.", "r²SCAN+U can choose the wrong magnetic order, or give one to a crystal that really has none."], "caution": "Some of these results are doubtful; see the notes after them.", "values": {"gap_slope_with_pressure_meV_per_GPa": 8.0, "gap_slope_with_log_volume_eV": -0.78, "least_direct_gap_slope_with_log_volume_eV": 1.06, "log_moment_slope_with_log_volume": 0.14, "hydrostatic_bulk_modulus_GPa": 97.6}, "measured": ["Measured on BiFeO3 (R3c): bulk modulus 100 GPa (powder, synchrotron XRD in a diamond anvil cell at room temperature).", "Measured on BiFeO3 (phase not stated): pressure slope of the gap -58 meV/GPa (bulk, low pressure, below about 3.4 GPa).", "Measured on BiFeO3 (rhombohedral, R3c): pressure slope of the gap -58 meV/GPa (single crystal, below 3.4 GPa, optical absorption under pressure)."], "structure": {"cell": {"a": 3.721, "c": 4.788}, "sites": [["Bi", "1a", 0, 0, 0], ["Fe", "1b", 0.5, 0.5, 0.4299], ["O", "1b", 0.5, 0.5, 0.8123], ["O", "2c", 0.5, 0, 0.2826]], "relaxed_in": "r²SCAN+U (U = 2.5 eV on Fe)", "starting_structure": "a calculated one from the Open Quantum Materials Database"}, "ground_state": {"method": "r²SCAN+U", "program": "dft", "energy_above_hull_meV_per_atom": 19, "band_gap_eV": 2.1, "band_gap_with_spin_orbit_eV": 1.83, "magnetic_order": "antiferromagnetic"}, "notes_on_the_results": {"notes": ["With 2% less and more volume (steps of 0.02 in ln V), and the shape and atoms relaxed, in the same magnetic order, the pressure changes by +2.04 and −1.86 GPa, which is a bulk modulus of 97.6 GPa. Each 1% of volume changes a by 0.18% and c by 0.63%.", "The r²SCAN+U gap changes by +18 meV when squeezed and by −13 meV when stretched, so dE/d ln V is −0.78 eV and dE/dP is 8.0 meV per GPa.", "The least direct gap changes by −21 meV when squeezed and by +22 meV when stretched, so its dE/d ln V is 1.06 eV and its dE/dP is −10.8 meV per GPa.", "The integral of the spin density's size, which is 0.92 μB per atom, changes by −0.27% when squeezed and by +0.27% when stretched, so d ln m/d ln V is 0.14.", "A small strain leads to a lower energy, so the structure may be unstable, and these results are for it with its symmetry kept.", "A slope of under 1 eV in the volume is within the method's error, so even its sign is unsure.", "The remaining notes are on the crystal's structure and ground state.", "Another structure of this formula, a measured one (COD 2102909) in space group R3c, lies 15 meV per atom below the crystal."]}, "run_times": {"this_property": ["r²SCAN+U relaxation in a fixed cell, 7 runs (10 atoms, 288 k-points, spin-polarised): from 10 s (1 step) to 33 s (4 steps) on 16 vCPUs, summing to 1.8 min.", "r²SCAN+U single point with band energies, 3 runs (10 atoms, 288 k-points, bands at 24 k-points, spin-polarised): 49 to 54 s each on 4 vCPUs (AMD EPYC), summing to 2.6 min.", "Together these used 39 vCPU-minutes."]}}